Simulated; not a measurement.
{"formula": "Ti4TaFe5", "space_group": "P4/mmm", "property": "magnetocrystalline anisotropy and orbital moments", "method": {"name": "r²SCAN with spin–orbit coupling, in the projected form, by second variation, summed by tetrahedra", "program": "dft", "known_error": "On 20 ferromagnetic metals in our tests, given their measured structures and orders, it had the measured easy direction for 16 and the anisotropy constant within a factor of two for 10, but another order can reverse its sign. r²SCAN has no unique form for spins that can tilt. On 60 random magnets with small cells, in the DFT code but with smearing, older PAW data and coarser k-meshes, the spin–orbit part in its multicollinear form, which we trust less, differed from the projected form's by a median of 21%, and had the other sign for 6. In the projected form, second variation came within 10% of self-consistent runs for 56 of the 58 of those that had both."}, "notes": ["With so heavy an element, second variation can be a third off a self-consistent result.", "The anisotropy is for 0 K, and includes the dipolar energy. We haven't tested the orbital moments against measurements.", "The remaining notes are on the crystal's structure and ground state.", "r²SCAN puts the magnetic metals Cr, Fe and Co too low in energy beside many of their compounds, so one that has been made can seem unstable, most of all where that element is among its competing phases.", "r²SCAN can give a metal moments that are too large, or that the real one lacks, and can choose the wrong order."], "caution": "The crystal's structure or ground state is in some doubt; see the notes after the results.", "structure": {"cell": {"a": 2.955, "c": 14.986}, "sites": [["Ti", "2g", 0, 0, 0.2053], ["Ti", "2g", 0, 0, 0.4018], ["Ta", "1a", 0, 0, 0], ["Fe", "1d", 0.5, 0.5, 0.5], ["Fe", "2h", 0.5, 0.5, 0.1052], ["Fe", "2h", 0.5, 0.5, 0.3039]], "relaxed_in": "r²SCAN", "starting_structure": "a calculated one from the Alexandria database"}, "values": {"anisotropy_constant_MJ_per_m3": 0.13, "anisotropy_energy_meV_per_magnetic_atom": 0.051, "easy_axis": "b", "hard_axis": "c", "direction_is_clear_of_the_k_point_error": true, "orbital_moments_μB": {"spins along b": {"Fe1": 0.004, "Fe2": 0.027, "Fe3": 0.004}, "spins along a": {"Fe1": 0.005, "Fe2": 0.026, "Fe3": 0.005}}}, "ground_state": {"method": "r²SCAN", "program": "dft", "energy_above_hull_meV_per_atom": 26, "magnetic_order": "antiferromagnetic", "kind_of_order_is_decided_in_this_method": false}, "notes_on_the_results": {"notes": ["In the calculated order, spins are opposed in half of the Fe2–Fe2 pairs at 2.95 Å and in none at 3.15 Å. An element's sites are numbered as they come in the structure. The real crystal's pattern can be another.", "Spin–orbit coupling is added to the collinear state by second variation. In r²SCAN the spin moments within atomic spheres are Fe1 ±0.34, Fe2 ±1.29, Fe3 ±0.47 μB. The magnetic atoms are taken to be those of Fe2.", "The easiest direction is b. Spins along a cost 0.051 meV per magnetic atom more, and along c, the hardest, 0.129. The barrier between the first two is K = 0.126 MJ/m³, to within about 0.040 from the k-points and how they are summed. The order has less symmetry than the crystal, and this is for the domain whose spins are reversed by the shortest step along b and kept by that along a.", "In meV per magnetic atom, the energy along a less that along b is made of +0.077 from spin–orbit coupling in second variation with smearing, −0.007 from removing the smearing and −0.019 from the dipolar fields between the atoms (without a sample's shape). Half the change in each element's spin–orbit energy is Ti +0.027, Ta +0.150, Fe −0.104. That splits what two elements cause together equally between them, and would add up to the first part if second order were exact.", "Orbital moments are means over a site's atoms, projected on orthogonalised (Löwdin) atomic orbitals, in second variation, and positive where parallel to the atom's spin.", "The dipolar part is summed over the spin density of the run without spin–orbit coupling. It leaves out each atom's field on itself, taking an atom to be all the points that lie nearest to it. With touching spheres as the atoms, it would be −0.018 meV per magnetic atom, in place of −0.019.", "In its projected form, r²SCAN sees the spin density only along the direction that is being tested, so a tilt of the spins away from that direction has no exchange field.", "The finest k-mesh has 1,600 points. The directions' energies are summed on it by tetrahedra, which have no smearing but converge more slowly with the k-mesh. The density, the spin and orbital moments and the elements' shares have a Gaussian smearing of 0.1 eV. The PAW data and the cutoff, of 561 eV, are the defaults of the DFT code.", "The remaining notes are on the crystal's structure and ground state.", "The magnetic order is undecided, since the lowest states are too close to rank with confidence.", "In its magnetic order, a distortion strains the crystal by up to 0.2%, which is averaged out in the structure that is given."]}, "run_times": {"this_property": ["r²SCAN single point (20 atoms, 200 k-points, spin-polarised): 2.5 min on 8 vCPUs (Intel Xeon).", "NumPy and SciPy, dipolar sum over the spin density: 16 s on 8 vCPUs (Intel Xeon).", "r²SCAN single point with force-theorem magnetic anisotropy, continued from the converged state (20 atoms, 200 k-points, 1,600-point k-mesh for the non-self-consistent bands, spin-polarised): 24 min on 8 vCPUs (Intel Xeon).", "Together these used 3.6 vCPU-hours."]}}